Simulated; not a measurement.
{"formula": "Mo2C", "space_group": "P-31m", "property": "dilute substitutional solute", "of": {"solute": "Bi"}, "method": {"name": "r²SCAN supercell, relaxed in a fixed cell and corrected for its strain", "program": "dft", "known_error": "In pure non-magnetic metals, plain r²SCAN missed 22 measured heats of solution by 0.13 eV on average and up to 0.5, 32 changes of volume by 0.6 Å³ and up to 3.8, with transition metals' the worst, and 18 bindings with a vacancy by 0.07 eV and up to 0.2, and all three heats at saturation were 0.3 to 0.7 eV too high; no compound was checked."}, "notes": ["One atom of Bi took the place of one of Mo or C in a supercell of 72 atoms that repeats every 9.5 Å, and the atoms were relaxed in the fixed cell. Each of three unlike sites was calculated.", "An element's sites are numbered in the order in which the structure lists them."], "caution": "Some of these results are doubtful; see the notes after them.", "values": {"replaces": "Mo", "heat_of_solution_from_its_element_eV": 4.98, "chemical_potential_of_the_replaced_atom_for_that_heat_from_its_element_eV": -0.02, "heat_of_solution_at_saturation_eV": 4.98, "change_of_volume_Å3_per_solute_atom": 10.0}, "structure": {"cell": {"a": 5.214, "c": 4.756}, "sites": [["Mo", "6k", 0.3333, 0, 0.2485], ["C", "1a", 0, 0, 0], ["C", "2d", "1/3", "2/3", 0.5]], "relaxed_in": "r²SCAN", "starting_structure": "a calculated one from the Open Quantum Materials Database"}, "ground_state": {"method": "r²SCAN", "program": "dft", "energy_above_hull_meV_per_atom": 19, "magnetic_order": "none"}, "notes_on_the_results": {"notes": ["Its heat of solution on Mo is 4.98 eV, counted from rhombohedral Bi (space group R-3m). That is for the growth of the host that favours the solute most, with a chemical potential, counted from the element at 0 K, of −0.02 eV for Mo, in equilibrium with solid MoC from the Materials Project. The heat would be 7.19 eV on C1 and 7.57 eV on C2, in the growth that favours each. So those differences needn't be site preferences. The Bi prefers the site of Mo to that of C1 by 2.26 eV where the host is grown poorest in Mo, and the site of Mo to that of C1 by 2.19 eV where it is poorest in C. None of the compounds of Bi that were calculated would form first in that growth, so the heat at saturation is the same. The higher the heat at saturation, the less dissolves.", "With the Bi on Mo, relaxing moves the nearest atoms: 3 C by 0.21 to 0.31 Å outwards. The Bi ends 0.16 Å off the site, and as nearest neighbours has 3 C at 2.34 to 2.41 Å. By the cell's stress and the host's bulk modulus, each atom of Bi would swell the crystal by 10.0 Å³, or 80% of a mean atom's volume. For the fixed cell's strain, 0.07 eV has been taken off its energy there. For a large misfit, larger cells changed the heats by up to 0.2 eV in our three tests, and may change them by more. This state has no moments, and no run started with one on the solute.", "On C1 the Bi would change the volume by +18.6 Å³, ends 1.40 Å off the site, and has 6 Mo at 2.49 to 2.91 Å. On C2 it would change the volume by +23.0 Å³, ends 0.90 Å off the site, and has 8 Mo at 2.55 to 2.93 Å and 2 C at 2.85 Å.", "No site between the atoms was calculated. Each cell was relaxed again after the Bi had been pushed 0.3 Å off its place, so that no symmetry could hold it. That lowered the cell's energy by 1.86 eV for the lone Bi on C1 and 1.08 eV for the lone Bi on C2, and the results above are for those forms. A lower form may still have been missed. Zero-point motion and the entropy of vibrations are left out.", "The remaining notes are on the crystal's structure and ground state.", "The crystal lies 19 meV per atom above another structure of this formula, one from the Materials Project in space group Pbcn."]}, "run_times": {"this_property": ["Choice of a supercell: 2 s on 16 vCPUs (AMD EPYC).", "r²SCAN single point, 2 runs (9 atoms, 1,536 k-points): 3 s each on one H100 GPU.", "r²SCAN single point, 11 runs: from 9 s (9 atoms, 1,536 k-points) to 8.3 min (72 atoms, 192 k-points) on 16 vCPUs, summing to 32 min.", "r²SCAN relaxation in a fixed cell (72 atoms, 3×3×3 k-mesh, 6 steps): 6 s on one H100 GPU.", "r²SCAN relaxation in a fixed cell, 8 runs (72 atoms, 3×3×3 k-mesh): from 23 s (5 steps) to 3.6 min (11 steps) on 16 vCPUs (AMD EPYC), summing to 16 min.", "r²SCAN relaxation in a fixed cell, 2 runs (72 atoms, 3×3×3 k-mesh, 8 steps): 3.5 to 5.1 min each on 4 vCPUs.", "Together these used 14 vCPU-hours and 11 s of an H100.", "Its runs, timed or not, include those on the perfect crystal, but not any shared ones behind its elements' energies and its competing phases."]}}